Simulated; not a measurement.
{"formula": "Na2SmYTe4", "space_group": "P2/m", "property": "band gap", "method": {"name": "HSE06, without phonons or spin–orbit coupling, but for the values that name the coupling", "program": "our DFT code", "known_error": "In our tests on six semiconductors with 4f electrons in the core, HSE06's gap was narrower than the measured one, mostly an edge of absorption, by 0.35 eV on average and by up to 0.6."}, "notes": ["Real 4f levels can lie within the gap, and absorb light below it.", "Coordinates of k are in the reciprocal axes of the conventional cell.", "The remaining notes are on the crystal's structure and ground state.", "Sm is calculated as trivalent, with its 4f electrons held in the core, so their moment and levels are left out. Its PAW file is pslibrary's, regenerated with an added f projector that was set by agreement with VASP.", "Sm's empty 4f level may really lie below the conduction band, and narrow the gap.", "The ground state's values with spin–orbit coupling are our DFT code's without it, plus the changes that VASP finds in r²SCAN, since our DFT code can't add it with our PAW files that hold 4f electrons in the core."], "caution": "The crystal's structure or ground state is in some doubt; see the notes after the results.", "values": {"band_gap_eV": 1.76, "gap_type": "direct", "valence_top_at": "Γ", "conduction_bottom_at": "Γ", "least_direct_gap_eV": 1.76, "band_gap_with_spin_orbit_eV": 1.46, "least_direct_gap_with_spin_orbit_eV": 1.46}, "structure": {"cell": {"a": 7.672, "b": 4.432, "c": 7.859, "beta": 109}, "sites": [["Na", "1a", 0, 0, 0], ["Na", "1e", 0.5, 0.5, 0], ["Sm", "1f", 0, 0.5, 0.5], ["Y", "1g", 0.5, 0, 0.5], ["Te", "2m", 0.25, 0, 0.7391], ["Te", "2n", 0.258, 0.5, 0.2631]], "relaxed_in": "r²SCAN+rVV10", "starting_structure": "a calculated one from the Alexandria database"}, "ground_state": {"method": "r²SCAN+rVV10", "program": "our DFT code", "energy_above_hull_meV_per_atom": 1, "band_gap_eV": 1.41, "band_gap_with_spin_orbit_eV": 1.11, "magnetic_order_without_4f_moments": "none"}, "notes_on_the_results": {"notes": ["The conduction bands are as low at the zone-boundary point k = (0.5, 0.5, −0.5), to within 0.01 eV.", "The gap with spin–orbit coupling is HSE06's, less the 0.30 eV that the coupling takes from the gap in VASP's r²SCAN on this structure. That is only an estimate, and may be too wide, since VASP's band edges weren't searched for. The least direct gap with it is estimated in the same way. The coupling can't be added in our DFT code, since our PAW files with 4f electrons in the core are only scalar-relativistic.", "The remaining notes are on the crystal's structure and ground state.", "The ground state's band edges weren't searched for again with spin–orbit coupling, so its gap with that may be too wide."]}, "run_times": {"this_property": ["Our DFT code, HSE06 single point with band energies (8 atoms, 54 k-points, bands at 3 k-points): 2.7 min on 16 vCPUs (Intel Xeon)."]}}